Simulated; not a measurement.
{"material": "amorphous SiO₂/largely crystalline HfO₂ with an oxide layer of 75% P and 25% Ga", "family": "dipole layers between amorphous silica and largely crystalline hafnia", "design": {"dopant": "P", "codopant": "Ga", "share": 25}, "added_cations_1e14_per_cm2": {"Ga": 1.81, "P": 5.44}, "method": "Learned potentials made this structure. NEP89 quenched the two films, and PET-MAD relaxed them, and then, with every mass set to 25 u, melted the middle of the stack at 5000 K, held it at 3200 K for 4.5 ps, cooled it to 1400 K in 9 ps and then to 100 K, and relaxed it. r²SCAN at 500 eV (PAW, Γ point, dipole correction) then relaxed it for up to 12 steps, towards 0.12 eV/Å. Atoms tagged 0 stayed where the potentials put them, and those tagged 2 moved as one body. The undoped stacks' and crystalline oxides' values were calculated beforehand in the DFT code, with the same PAW files. A threshold shift is the vacuum step of a blank, which is the same stack with a layer of HfO₂, less this stack's. In trials with P alone, no chain of bonds joined the silica to the hafnia in 3 of 16 cells. The shift of such a cell is that of two separate faces with the oxide between them, and not of a bonded gate stack.", "check_against_measurements": "This method missed its check: for six elements, differences between mean shifts were 0.32 V off, where 0.25 was allowed and predicting no change gives 0.44. That supports a large change's direction, and not its size. The other quantities are unchecked. No measured shift was compared for Ga. No measured shift was compared for P.", "limits": "There is no silicon channel, gate metal or fixed charge, and the layer was put at the interface by hand. The potentials have no explicit long-range electrostatics. PET-MAD's energies favour large dipoles more than r²SCAN's do, so it probably exaggerates differences between layers. The slab's free faces can set its gap. The melt's height is fixed by an assumed volume for each oxide, which the added thickness mostly repeats.", "note": "This is one small glass. Its step scatters from glass to glass by 0.6 to 1.2 V, depending on the layer, so only the mean of many is a prediction. A state's shares are as the DFT code divides it among the atoms, and another division would give other shares.", "zero_of_the_shifts": "The blank only adds HfO₂ to HfO₂, which should shift nothing, yet its vacuum step lies 0.26 ± 0.05 V from that of the stack with no layer, for an unknown cause. So the zero of these shifts is unsure by about that much, and those from the blank were mostly more negative than the measured ones.", "threshold_shift_of_all_cells_V": {"mean": -0.287, "standard_error": 0.1, "cells": 124, "mean_from_the_stack_with_no_layer": -0.021}, "r2SCAN": {"vacuum_step_hafnia_less_silica_eV": -0.578, "slab_gap_eV": 4.211, "highest_filled_state_shares": {"Si": 0.0, "O": 0.94, "Hf": 0.05, "P": 0.0, "Ga": 0.0}, "lowest_empty_state_shares": {"Si": 0.0, "O": 0.39, "Hf": 0.61, "P": 0.0, "Ga": 0.0}, "threshold_shift_V": -1.288, "largest_force_left_eV_per_angstrom": 0.081, "dopants": {"Ga": {"effective_coordination_number": 3.72, "oxygen_bond_angstrom": 1.816, "share_of_its_oxygens_on_Si": 0.5, "share_of_its_oxygens_on_Hf": 0.12}, "P": {"effective_coordination_number": 3.94, "oxygen_bond_angstrom": 1.537, "share_of_its_oxygens_on_Si": 0.26, "share_of_its_oxygens_on_Hf": 0.52}}, "Si_O_Si_bridges": 43, "oxygens_on_one_Si": 10, "O_O_bonds": 0}, "structure_from_the_learned_potentials": {"cell_angstrom": [10.5, 10.5, 30.0], "elements": "Si O O O O Si O Si O O O O O O O O Si O O O O Si Si O Si Si Si Si O O O O O O O O O Si O O O Si Si O O O Si O Si Si Si Si O O Si O O O O O O O Si Si O O Si Si O Si O O O O O O O Hf O O O O O O Hf Hf Hf Hf Hf Hf Hf O O Hf Hf Hf Hf Hf Hf Hf Hf Hf Hf O O O O O Hf O O O Hf O O Hf O O O O O O O O O O O O O Hf O O Hf O O O O O Hf O O O O O O O O O O O O P P O P O P Ga O O O O O P Ga O O O O P", "tags": "00000110011001011111111110001000100000011011111001110100100101001111111022111212111212111222212111111221221221112122111222122212221122221112211211111111111111111111111111", "positions_angstrom": [[9.438, 1.567, 7.395], [3.667, 6.087, 7.554], [10.252, 8.343, 5.774], [7.912, 2.169, 7.548], [0.241, 3.894, 8.676], [2.181, 8.083, 13.372], [7.831, 3.521, 12.994], [0.986, 3.529, 7.302], [6.335, 0.138, 7.309], [6.991, 5.556, 11.497], [4.985, 10.266, 11.057], [3.45, 8.221, 9.077], [4.907, 9.695, 5.417], [1.294, 1.987, 11.182], [9.073, 8.654, 8.273], [0.84, 4.036, 12.79], [0.619, 5.516, 12.245], [7.548, 10.469, 10.645], [0.756, 5.548, 10.651], [7.132, 1.067, 14.203], [3.455, 8.663, 12.566], [6.237, 6.703, 10.616], [8.835, 9.768, 11.38], [1.52, 6.714, 12.754], [10.112, 4.941, 9.69], [6.342, 1.71, 7.664], [2.511, 9.424, 8.487], [1.383, 8.343, 5.978], [1.098, 9.215, 13.509], [2.467, 2.821, 7.425], [5.47, 8.047, 7.358], [5.261, 2.635, 6.848], [8.718, 9.788, 12.947], [9.355, 0.16, 6.614], [1.267, 4.969, 6.628], [10.402, 2.577, 6.539], [9.43, 6.233, 9.014], [3.481, 10.419, 5.829], [10.253, 1.352, 8.789], [1.842, 10.398, 9.581], [5.074, 6.267, 9.586], [2.72, 5.62, 6.308], [6.694, 2.406, 13.344], [9.051, 4.176, 10.685], [5.965, 1.663, 9.289], [5.692, 7.749, 11.682], [1.108, 2.42, 12.787], [7.583, 8.795, 6.029], [6.082, 9.27, 6.494], [6.171, 0.842, 10.68], [4.952, 9.078, 12.172], [8.764, 7.628, 9.43], [2.229, 6.995, 5.544], [10.154, 0.082, 11.003], [9.071, 9.065, 6.685], [2.196, 9.582, 5.259], [10.483, 1.562, 13.529], [1.453, 8.596, 7.584], [3.56, 4.339, 5.641], [7.191, 7.404, 9.534], [3.37, 10.364, 7.469], [9.171, 8.248, 10.853], [4.518, 7.212, 8.366], [3.714, 2.834, 6.328], [2.467, 1.061, 16.085], [9.465, 5.73, 12.753], [2.471, 2.49, 15.447], [8.273, 4.715, 12.004], [2.389, 2.432, 13.831], [0.659, 0.898, 10.095], [6.136, 1.926, 11.912], [3.457, 1.497, 5.398], [0.267, 9.788, 22.715], [3.772, 2.014, 22.923], [2.075, 8.504, 21.052], [1.169, 3.241, 16.29], [7.618, 9.581, 19.119], [7.27, 0.542, 24.303], [5.39, 3.291, 21.078], [7.266, 9.788, 22.716], [6.667, 4.198, 18.74], [7.314, 2.068, 19.863], [3.924, 3.689, 18.982], [5.518, 6.949, 24.734], [7.27, 4.18, 20.596], [3.77, 0.54, 24.302], [2.288, 10.456, 17.709], [7.524, 0.219, 20.637], [2.037, 7.489, 19.16], [2.018, 8.379, 23.199], [9.019, 3.132, 23.219], [9.017, 4.506, 24.688], [2.02, 1.692, 24.739], [8.356, 7.712, 19.19], [5.519, 8.379, 23.199], [0.238, 9.487, 20.609], [0.562, 2.134, 20.353], [5.31, 2.269, 19.129], [7.938, 4.384, 17.152], [3.557, 4.665, 20.57], [3.688, 10.117, 20.492], [7.268, 5.798, 24.314], [3.768, 5.799, 24.313], [0.885, 9.398, 18.732], [9.018, 6.948, 24.734], [5.517, 9.753, 24.666], [3.95, 6.6, 19.554], [2.016, 4.506, 24.688], [5.52, 3.131, 23.22], [3.67, 0.994, 18.849], [0.429, 6.964, 15.434], [5.916, 9.513, 13.432], [0.268, 5.798, 24.312], [8.376, 5.984, 20.58], [3.767, 4.539, 22.734], [0.269, 0.542, 24.302], [8.904, 8.691, 21.077], [9.346, 3.51, 20.899], [0.538, 3.733, 18.774], [0.268, 4.54, 22.732], [5.518, 4.507, 24.687], [7.269, 4.54, 22.733], [1.777, 0.557, 20.695], [0.269, 2.017, 22.924], [9.021, 9.751, 24.667], [2.017, 6.948, 24.732], [5.459, 0.533, 20.573], [3.769, 7.262, 22.917], [0.268, 7.262, 22.915], [9.019, 8.378, 23.199], [9.613, 0.73, 20.609], [9.095, 5.561, 18.232], [2.021, 3.131, 23.219], [9.02, 1.691, 24.741], [7.268, 7.262, 22.916], [7.271, 2.016, 22.925], [10.446, 7.356, 19.589], [9.328, 2.829, 17.184], [10.199, 5.32, 19.997], [5.522, 1.691, 24.741], [2.02, 9.753, 24.667], [2.042, 3.252, 21.128], [3.406, 9.019, 18.794], [3.764, 9.787, 22.714], [6.374, 7.165, 18.995], [6.008, 4.677, 16.165], [9.513, 9.901, 15.585], [5.621, 5.774, 20.96], [4.892, 0.342, 15.282], [8.344, 7.813, 14.674], [8.637, 4.931, 15.417], [1.734, 7.545, 15.991], [6.146, 10.412, 14.685], [8.559, 8.149, 17.134], [5.284, 3.383, 15.893], [0.768, 1.504, 18.18], [0.307, 2.838, 17.514], [9.375, 6.331, 14.714], [2.142, 6.743, 17.224], [5.234, 8.318, 20.936], [1.753, 5.7, 20.181], [5.596, 3.04, 14.369], [5.728, 2.362, 16.945], [8.432, 8.85, 15.804], [10.195, 10.3, 13.879], [3.727, 3.483, 15.853], [2.766, 7.459, 14.81], [7.012, 9.585, 15.722], [1.703, 9.018, 16.33], [5.346, 7.015, 20.095]]}, "structure_after_r2SCAN": {"cell_angstrom": [10.5, 10.5, 30.0], "elements": "Si O O O O Si O Si O O O O O O O O Si O O O O Si Si O Si Si Si Si O O O O O O O O O Si O O O Si Si O O O Si O Si Si Si Si O O Si O O O O O O O Si Si O O Si Si O Si O O O O O O O Hf O O O O O O Hf Hf Hf Hf Hf Hf Hf O O Hf Hf Hf Hf Hf Hf Hf Hf Hf Hf O O O O O Hf O O O Hf O O Hf O O O O O O O O O O O O O Hf O O Hf O O O O O Hf O O O O O O O O O O O O P P O P O P Ga O O O O O P Ga O O O O P", "tags": "00000110011001011111111110001000100000011011111001110100100101001111111022111212111212111222212111111221221221112122111222122212221122221112211211111111111111111111111111", "positions_angstrom": [[9.438, 1.567, 7.395], [3.667, 6.087, 7.554], [10.252, 8.343, 5.774], [7.912, 2.169, 7.548], [0.241, 3.894, 8.676], [2.143, 8.16, 13.274], [7.828, 3.531, 12.949], [0.986, 3.529, 7.302], [6.335, 0.138, 7.309], [6.972, 5.553, 11.469], [4.998, 10.265, 10.984], [3.45, 8.221, 9.077], [4.907, 9.695, 5.417], [1.269, 2.035, 11.12], [9.073, 8.654, 8.273], [0.768, 4.093, 12.742], [0.586, 5.577, 12.203], [7.559, 10.511, 10.547], [0.767, 5.562, 10.613], [7.052, 1.159, 14.184], [3.434, 8.68, 12.457], [6.23, 6.716, 10.609], [8.813, 9.805, 11.331], [1.49, 6.784, 12.67], [10.113, 4.942, 9.682], [6.342, 1.71, 7.664], [2.511, 9.424, 8.487], [1.383, 8.343, 5.978], [1.069, 9.307, 13.373], [2.467, 2.821, 7.425], [5.47, 8.047, 7.358], [5.261, 2.635, 6.848], [8.655, 9.91, 12.888], [9.355, 0.16, 6.614], [1.267, 4.969, 6.628], [10.402, 2.577, 6.539], [9.43, 6.233, 9.014], [3.481, 10.419, 5.829], [10.253, 1.352, 8.789], [1.852, 10.408, 9.572], [5.057, 6.276, 9.594], [2.72, 5.62, 6.308], [6.642, 2.468, 13.278], [9.048, 4.178, 10.664], [5.936, 1.692, 9.262], [5.731, 7.783, 11.678], [1.076, 2.486, 12.712], [7.583, 8.795, 6.029], [6.082, 9.27, 6.494], [6.168, 0.856, 10.634], [4.942, 9.105, 12.126], [8.751, 7.625, 9.425], [2.229, 6.995, 5.544], [10.175, 0.056, 10.97], [9.071, 9.065, 6.685], [2.196, 9.582, 5.259], [10.458, 1.631, 13.461], [1.453, 8.596, 7.584], [3.56, 4.339, 5.641], [7.18, 7.39, 9.504], [3.37, 10.364, 7.469], [9.122, 8.26, 10.853], [4.518, 7.212, 8.366], [3.714, 2.834, 6.328], [2.346, 1.171, 15.944], [9.428, 5.796, 12.676], [2.386, 2.604, 15.328], [8.266, 4.733, 11.975], [2.378, 2.524, 13.71], [0.663, 0.902, 10.079], [6.121, 1.945, 11.85], [3.457, 1.497, 5.398], [0.095, 9.941, 22.533], [3.6, 2.167, 22.741], [1.911, 8.648, 20.881], [1.066, 3.368, 16.119], [7.441, 9.703, 18.941], [7.098, 0.695, 24.122], [5.224, 3.431, 20.894], [7.094, 9.94, 22.534], [6.5, 4.362, 18.58], [7.163, 2.203, 19.676], [3.772, 3.816, 18.802], [5.346, 7.102, 24.552], [7.114, 4.32, 20.426], [3.598, 0.693, 24.12], [2.134, 10.589, 17.576], [7.374, 0.346, 20.457], [1.868, 7.623, 19.014], [1.846, 8.532, 23.017], [8.847, 3.285, 23.037], [8.845, 4.659, 24.506], [1.848, 1.845, 24.557], [8.19, 7.833, 19.046], [5.347, 8.532, 23.017], [0.073, 9.626, 20.433], [0.402, 2.267, 20.175], [5.168, 2.402, 18.968], [7.782, 4.49, 17.007], [3.402, 4.794, 20.386], [3.544, 10.255, 20.33], [7.096, 5.951, 24.132], [3.596, 5.952, 24.131], [0.716, 9.512, 18.56], [8.846, 7.1, 24.552], [5.345, 9.906, 24.484], [3.782, 6.738, 19.376], [1.844, 4.659, 24.506], [5.348, 3.283, 23.038], [3.542, 1.125, 18.679], [0.341, 7.089, 15.258], [5.845, 9.602, 13.398], [0.096, 5.951, 24.13], [8.221, 6.116, 20.407], [3.595, 4.691, 22.552], [0.098, 0.695, 24.12], [8.725, 8.844, 20.9], [9.186, 3.646, 20.717], [0.402, 3.882, 18.586], [0.096, 4.693, 22.551], [5.346, 4.66, 24.506], [7.097, 4.693, 22.551], [1.619, 0.691, 20.483], [0.097, 2.17, 22.742], [8.85, 9.904, 24.485], [1.845, 7.101, 24.55], [5.314, 0.666, 20.422], [3.597, 7.415, 22.735], [0.096, 7.414, 22.734], [8.847, 8.53, 23.017], [9.454, 0.866, 20.418], [8.937, 5.652, 18.074], [1.849, 3.284, 23.037], [8.848, 1.844, 24.559], [7.096, 7.414, 22.734], [7.099, 2.169, 22.743], [10.281, 7.48, 19.448], [9.209, 2.968, 16.979], [10.059, 5.442, 19.854], [5.35, 1.844, 24.559], [1.848, 9.906, 24.486], [1.87, 3.394, 20.944], [3.238, 9.156, 18.639], [3.592, 9.94, 22.532], [6.206, 7.3, 18.826], [5.858, 4.863, 15.983], [9.436, 10.004, 15.493], [5.451, 5.917, 20.794], [4.796, 0.439, 15.237], [8.238, 7.941, 14.555], [8.467, 5.065, 15.267], [1.633, 7.652, 15.867], [6.054, 10.512, 14.648], [8.489, 8.227, 17.007], [5.192, 3.54, 15.735], [0.614, 1.64, 17.998], [0.18, 2.98, 17.336], [9.263, 6.455, 14.625], [1.99, 6.833, 17.095], [5.056, 8.453, 20.756], [1.598, 5.835, 20.026], [5.507, 3.159, 14.219], [5.703, 2.535, 16.773], [8.347, 8.961, 15.699], [10.163, 10.374, 13.804], [3.636, 3.596, 15.728], [2.704, 7.554, 14.723], [6.929, 9.69, 15.675], [1.593, 9.124, 16.193], [5.174, 7.148, 19.918]]}, "run_times": ["melt and quench of 2 cells with the learned potential PET-MAD, 64 runs (170 atoms): 2,056 to 5,456 s each on 4 vCPUs (AMD EPYC, Intel Xeon).", "r²SCAN relaxation, 127 runs (170 atoms): 117 to 1,226 s each on 16 vCPUs (AMD EPYC, Intel Xeon).", "HSE06 single point, 4 runs (170 atoms): 515 to 1,251 s each on 16 vCPUs (AMD EPYC, Intel Xeon)."]}